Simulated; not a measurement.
{"formula": "ScAl3N4", "space_group": "Cm", "property": "point defect", "of": {"defect": "Al on Sc's site"}, "method": {"name": "HSE06 supercell at one k-point, with the atoms held where r²SCAN left them after a search in PBEsol, and corrected for its size", "program": "VASP 6.6.1, with our DFT code for the band gap and the permittivities, and pydefect 0.10.1 for the correction", "known_error": "This sort of defect wasn't checked systematically, but donors' levels deeper than 0.1 eV were 0.3 eV from measured ones on average, and anion vacancies' 0.5 eV; it binds localised holes less deeply than our study in r²SCAN, by up to 2 eV in the widest gaps."}, "notes": ["Charges from +2 to −2 were calculated, in a supercell of 72 atoms whose images lie 9.6 Å apart. There, at one mean-value k-point, away from Γ, VASP relaxed 15 defect structures with PBEsol, and then, with r²SCAN, the best at each charge that the defect held. A relaxation stops, often at its first step in the second functional, once it is predicted to gain under 4 meV more in the first or 8 meV in the second, and that gain is counted. One that runs out of steps may have up to 50 meV left. The size correction (after Kumagai and Oba) uses a static permittivity of 9.0 to 10.9 by axis.", "An electron that might trap itself beside it wasn't sought.", "The remaining notes are on the crystal's structure and ground state.", "The gap in r²SCAN is typically 20 to 30% too narrow, by our tests."], "caution": "Some of these results are doubtful; see the notes after them.", "values": {"stable_charges": null, "transition_levels": null}, "structure": {"cell": {"a": 11.564, "b": 3.205, "c": 5.596, "beta": 118.94}, "sites": [["Sc", "2a", 0, 0, 0], ["Al", "2a", 0.2402, 0, 0.8994], ["Al", "2a", 0.4946, 0, 0.4882], ["Al", "2a", 0.7479, 0, 0.4151], ["N", "2a", 0.052, 0, 0.6956], ["N", "2a", 0.3007, 0, 0.2941], ["N", "2a", 0.5628, 0, 0.2479], ["N", "2a", 0.7946, 0, 0.7943]], "relaxed_in": "r²SCAN", "starting_structure": "an ordered model of a disordered alloy, made by putting other elements into a structure from the Materials Project or the Crystallography Open Database and relaxing it with the learned potential PET-OMat"}, "ground_state": {"method": "r²SCAN", "program": "our DFT code", "energy_above_hull_meV_per_atom": 157, "magnetic_order": "none"}, "notes_on_the_results": {"notes": ["VASP then ran HSE06 on three of the defect's structures and on the perfect cell, with the atoms held. Those are the states that were stable in r²SCAN or might become so, and the hybrid hasn't tested any other charge. The valence-band top is the perfect cell's highest level, moved by r²SCAN's step from its k-point to the true top, and the gap of 5.0 eV is HSE06's by our DFT code.", "Its levels in HSE06 aren't settled, since the study in r²SCAN, with self-interaction taken out, traps a hole on it, and the hybrid binds it less than that study does, and by under 0.6 eV if at all, on a structure from that study.", "Counting from the valence-band top, the study from r²SCAN's energies, in the same gap, has (+1/0) at 0.44 eV; (0/−1) at 5.01 eV. That study's energy at a charge of +1 isn't plain r²SCAN's, whose self-interaction tends to spread a carrier. The trapped hole's energy is taken from its orbital, as calculated in the same structure without that carrier. Not all of that study's levels are settled.", "These further numbers aren't settled. By HSE06's own states, at +1, 0 and −1, (+1/0) lies 0.21 eV above the valence-band top, and (0/−1) lies 0.01 eV below the conduction-band bottom."]}, "run_times": {"this_property": ["Our DFT code, r²SCAN single point (8 atoms, 96 k-points): 5 s on 4 vCPUs (AMD EPYC).", "Our DFT code, HSE06 single point with band energies (8 atoms, 72 k-points, bands at 6 k-points): 33 s on 16 vCPUs (AMD EPYC).", "Our DFT code, r²SCAN single point with band energies (8 atoms, 225 k-points, bands at 4 k-points): 9 s on 4 vCPUs (AMD EPYC).", "Our DFT code, r²SCAN DFPT Γ-point phonons, permittivity and Born charges with their ground state (8 atoms, 96 k-points, further k-points of its own for the field's response): 12 s on 16 vCPUs (AMD EPYC).", "pydefect, finite-size charge corrections, 23 runs: 2 to 4 s each on 4 vCPUs, summing to 54 s.", "Its runs, timed or not, include those on the perfect crystal, and the semilocal search for the defect's structures."]}}